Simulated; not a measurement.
{"formula": "Ca2SnO4", "space_group": "Pbam", "property": "vacancy", "of": {"defect": "Sn vacancy", "charge": 0}, "method": {"name": "r²SCAN supercell, relaxed in a fixed cell", "program": "dft", "known_error": "In 25 pure metals the vacancy's energy was 0.3 eV from the measured one on average and up to 1.1 eV off, and five vacancies other than O's in compounds with a gap were 0.2 to 1.1 eV too low; no alloy or metallic compound was checked, and of magnetic compounds only two oxides, whose O vacancies were 0.3 and 0.9 eV too high."}, "notes": ["Those differ slightly, which adds to the error of any difference between the runs, and can by itself fail a check.", "It is in a supercell of 84 atoms that repeats every 11.3 Å.", "In the compound the chemical potential of Sn is at most its element's, and wherever it is lower, the vacancy costs less by as much.", "Only the neutral defect was calculated, though in a crystal with a gap a charged one may cost less.", "The values leave out spin–orbit coupling.", "The remaining notes are on the crystal's structure and ground state.", "The gap in r²SCAN is typically 20 to 30% too narrow, by our tests."], "caution": "Some of these results are doubtful; see the notes after them.", "structure": {"cell": {"a": 5.743, "b": 9.717, "c": 3.266}, "sites": [["Ca", "4g", 0.0702, 0.3184, 0], ["Sn", "2b", 0, 0, 0.5], ["O", "4g", 0.2274, 0.0483, 0], ["O", "4h", 0.1357, 0.8073, 0.5]], "relaxed_in": "r²SCAN", "starting_structure": "a measured one from the Crystallography Open Database"}, "values": {"formation_energy_with_its_atom_put_in_its_element_eV": 10.87, "element_as": "grey Sn (space group Fd-3m)", "change_of_net_moment_muB": 0.0}, "ground_state": {"method": "r²SCAN", "program": "dft", "energy_above_hull_meV_per_atom": 0, "magnetic_order": "none"}, "notes_on_the_results": {"notes": ["With no atom moved, it would take 14.58 eV in a run without spin, and perhaps far less with spin.", "Relaxing moves the nearest atoms: 6 O by between 1.36 Å inwards and 0.57 Å outwards. That counts only the distance from the site, and the whole move is up to 2.11 Å. The distances that shorten by 0.4 Å or more, to under 3.6 Å, are 1 O–O from 3.27 to 1.47 Å, 1 O–O from 3.00 to 1.48 Å, 1 Ca–O from 4.29 to 2.91 Å, 1 Ca–O from 5.16 to 3.32 Å, 4 Ca–O from 4.04 to 3.47 Å, 1 O–Sn from 5.09 to 3.19 Å and 3 more, which may include new bonds.", "The crystal's gap in r²SCAN is 3.52 eV, and the vacancy leaves 8.0 electrons in it, about 0.5 eV above the valence band (from 0.3 to 0.8 eV in this cell), and 2.0 electrons in it, about 1.2 eV above the valence band. Further filled levels lie up to about 0.2 eV above the valence band.", "A learned potential (PET-OMat) gave DFT its first guess. It also pushed the atoms around this vacancy to look for other minima, and the lowest that it reached in that way led DFT to a higher form. Six further starting structures for DFT had a new bond or two between the vacancy's anions. One of those gave the lowest form. Also relaxed: the same site from a starting structure with bonded anions, 0.06 eV higher (its largest move is O's 2.01 Å, its shortest new contact is O–O at 1.46 Å and its highest filled level lies about 1.4 eV above the valence band); the same site from a pushed guess, 0.13 eV higher (its largest move is O's 2.22 Å, its shortest new contact is O–O at 1.36 Å and its highest filled level lies about 0.6 eV above the valence band); the same site from its first guess, 0.44 eV higher (its largest move is O's 0.30 Å and its highest filled level lies about 0.3 eV above the valence band); the same site from a starting structure with bonded anions, 0.58 eV higher; the same site from a starting structure with bonded anions, 1.08 eV higher; the same site from a starting structure with bonded anions, 3.31 eV higher."]}, "run_times": {"this_property": ["The learned potential PET-OMat, relaxations of a supercell with a vacancy (83 atoms, 1 defect position): 64 s on 16 vCPUs (AMD EPYC).", "r²SCAN relaxation in a fixed cell, 16 runs (9 k-points): from 32 s (83 atoms, 5 steps) to 4.8 min (83 atoms, spin-polarised, 14 steps) on 16 vCPUs (AMD EPYC), summing to 29 min.", "r²SCAN single point, 23 runs (83 atoms): from 19 s (9 k-points) to 1.8 min (16 k-points, spin-polarised) on 16 vCPUs (AMD EPYC), summing to 23 min.", "r²SCAN single point, 2 runs (14 atoms): 13 s (54 k-points) and 15 s (96 k-points) on 4 vCPUs (AMD EPYC).", "r²SCAN single point (83 atoms, 9 k-points, spin-polarised): 2.8 min on 16 vCPUs (AMD EPYC).", "Together these used 15 vCPU-hours.", "Its runs, timed or not, include those on the perfect crystal, but not any shared ones behind its element's energy."]}}